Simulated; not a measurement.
{"formula": "SrAc2HfO6", "space_group": "R3", "property": "refractive index and optical absorption", "method": {"name": "r²SCAN by independent particles, moved to HSE06's gap, without excitons, local fields, phonons or spin–orbit coupling", "program": "dft", "known_error": "In our tests on 54 crystals with direct gaps over 1.2 eV, it missed the refractive index measured below the gap by 3% on average, while Abbe numbers were about a quarter too high, and absorption near the edge was often only half the measured."}, "notes": ["The remaining notes are on the crystal's structure and ground state.", "The gap in r²SCAN is typically 20 to 30% too narrow, by our tests."], "structure": {"cell": {"a": 6.138, "c": 15.117}, "sites": [["Sr", "3a", 0, 0, 0], ["Ac", "3a", 0, 0, 0.2333], ["Ac", "3a", 0, 0, 0.7327], ["Hf", "3a", 0, 0, 0.5072], ["O", "9b", 0.0255, 0.7494, 0.5993], ["O", "9b", 0.0713, 0.3437, 0.1084]], "relaxed_in": "r²SCAN", "starting_structure": "a calculated one from the Alexandria database"}, "values": {"refractive_index_at_long_wavelengths": 1.97, "electronic_permittivity": 3.87, "refractive_index_at_589_nm": 2.0, "refractive_index_at_589_nm_by_polarisation": {"across c": 2.01, "along c": 1.98}, "birefringence_at_long_wavelengths": 0.024, "birefringence_at_589_nm": 0.025, "abbe_number": 42, "onset_of_direct_absorption_at_1_per_μm_eV": 5.58, "onset_above_band_gap_eV": 0.33, "onset_of_direct_absorption_at_10_per_μm_eV": 6.31, "direct_absorption_at_589_nm_per_μm": 0, "efficiency_of_an_ideal_solar_cell_0.5_μm_thick_by_direct_absorption_percent": 0.0}, "ground_state": {"method": "r²SCAN", "program": "dft", "energy_above_hull_meV_per_atom": 54, "magnetic_order": "none"}, "notes_on_the_results": {"notes": ["Every transition is moved up by 0.84 eV, which makes the least direct gap 5.51 eV, as in HSE06. The band gap in HSE06 is 5.25 eV, and without phonons nothing is absorbed between the two.", "The transition across r²SCAN's least direct gap, at Γ, is allowed: its Kane energy 2|p|²/m is 1.99 eV, as a mean over polarisations (0.00 across c and 6.0 along c). Another strong transition lies only 0.09 eV higher, and isn't counted.", "Some polarisation reaches 1 per μm at 5.52 eV, and at 5.60 eV all of them do, a spread of 0.08 eV. By axis, it is first reached at 5.60 eV across c and 5.52 eV along c.", "Up to 13 eV, the mean ε₂, smoothed by 0.1 eV, has peaks of 5.9 at 8.4 eV and 3.8 at 12.2 eV.", "Spin–orbit coupling, which is left out, narrows the band gap by 0.08 eV, but hardly changes the least direct one.", "The onsets share the error of HSE06's gap. In our tests on crystals other than halides to which it gave 4 to 6 eV, HSE06 missed 14 measured band gaps by 0.4 eV on average, nearly always too narrow, and 28 edges of absorption by as much, either way."]}, "run_times": {"this_property": ["HSE06 single point with band energies (10 atoms, 3×3×3 k-mesh, bands at 4 k-points): 17 s on 16 vCPUs (Intel Xeon).", "r²SCAN single point with independent-particle optics, 2 runs (10 atoms, 5×5×5 k-mesh): 45 s (1 k-point for the optics, 55 empty bands) and 8.5 min (68 empty bands, k·p interpolation between the k-points) on 4 vCPUs (Intel Xeon).", "Together these used 42 vCPU-minutes."]}}